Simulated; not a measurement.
{"material": "amorphous SiO₂/largely crystalline HfO₂ with an oxide layer of 75% Pr and 25% Sc", "family": "dipole layers between amorphous silica and largely crystalline hafnia", "design": {"dopant": "Pr", "codopant": "Sc", "share": 25}, "added_cations_1e14_per_cm2": {"Pr": 5.44, "Sc": 1.81}, "method": "Learned potentials made this structure. NEP89 quenched the two films, and PET-MAD relaxed them, and then, with every mass set to 25 u, melted the middle of the stack at 5000 K, held it at 3200 K for 4.5 ps, cooled it to 1400 K in 9 ps and then to 100 K, and relaxed it. r²SCAN in our DFT code at 500 eV (PAW, Γ point, dipole correction) then relaxed it for up to 12 steps, towards 0.12 eV/Å. Atoms tagged 0 stayed where the potentials put them, and those tagged 2 moved as one body. The undoped stacks' and crystalline oxides' values were calculated beforehand in our DFT code, with the same PAW files. A threshold shift is the vacuum step of a blank, which is the same stack with a layer of HfO₂, less this stack's. The learned potential is poor for open 4f shells, so it melted La in place of Pr, and only the DFT relaxation tells the two apart. There Pr is trivalent, with its 4f electrons held in the core, so their levels are left out of the gap.", "check_against_measurements": "This method missed its check: for six elements, differences between mean shifts were 0.32 V off, where 0.25 was allowed and predicting no change gives 0.44. That supports a large change's direction, and not its size. The other quantities are unchecked. No measured shift was compared for Pr. Measured with Sc alone, in other stacks: −0.05 V for a whole film of its oxide, with fixed charge taken out (Adachi et al., ECS Transactions 11(4), 157, 2007).", "limits": "There is no silicon channel, gate metal or fixed charge, and the layer was put at the interface by hand. The potentials have no explicit long-range electrostatics. PET-MAD's energies favour large dipoles more than r²SCAN's do, so it probably exaggerates differences between layers. The slab's free faces can set its gap. The melt's height is fixed by an assumed volume for each oxide, which the added thickness mostly repeats.", "note": "This is one small glass. Its step scatters from glass to glass by 0.6 to 1.2 V, depending on the layer, so only the mean of many is a prediction. A state's shares are as our DFT code divides it among the atoms, and another division would give other shares.", "caution": "Some of these results are doubtful; see the notes after them.", "zero_of_the_shifts": "The blank only adds HfO₂ to HfO₂, which should shift nothing, yet its vacuum step lies 0.26 ± 0.05 V from that of the stack with no layer, for an unknown cause. So the zero of these shifts is unsure by about that much, and those from the blank were mostly more negative than the measured ones.", "threshold_shift_of_all_cells_V": {"mean": -0.651, "standard_error": 0.072, "cells": 128, "mean_from_the_stack_with_no_layer": -0.387}, "r2SCAN": {"vacuum_step_hafnia_less_silica_eV": -1.752, "slab_gap_eV": 3.788, "highest_filled_state_shares": {"O": 0.96, "Si": 0.02, "Hf": 0.0, "Sc": 0.0, "Pr": 0.02}, "lowest_empty_state_shares": {"O": 0.43, "Si": 0.0, "Hf": 0.54, "Sc": 0.0, "Pr": 0.03}, "threshold_shift_V": 0.801, "largest_force_left_eV_per_angstrom": 0.101, "dopants": {"Pr": {"effective_coordination_number": 5.28, "oxygen_bond_angstrom": 2.405, "share_of_its_oxygens_on_Si": 0.59, "share_of_its_oxygens_on_Hf": 0.56}, "Sc": {"effective_coordination_number": 4.73, "oxygen_bond_angstrom": 2.03, "share_of_its_oxygens_on_Si": 0.3, "share_of_its_oxygens_on_Hf": 0.7}}, "Si_O_Si_bridges": 40, "oxygens_on_one_Si": 16, "O_O_bonds": 0}, "structure_from_the_learned_potentials": {"cell_angstrom": [10.5, 10.5, 29.0], "elements": "O O O O Si O O Si O O O Si O O Si O O Si O O O O O O O O O O Si O Si O Si O O Si O Si O O O O Si O Si O O Si O O Si Si Si O O Si O O O O O Si Si O Si Si O Si Si Si O O O O O O O O O O Hf Hf Hf Hf Hf O Hf O O Hf Hf O O O O O O O O Hf O O O Hf Hf O Hf O O Hf Hf O Hf O O Hf O O O O O O Hf O O Hf Hf Hf O O Hf Hf Hf O Hf O O O O O O O O O O Sc O O O O Pr O O O Pr O Pr Pr O O O Sc Pr Pr", "tags": "01000010101100001000110010110110011101110110101010101000111111100011011021212121222121112212122222112212122111122221211112211211211122221111122111111111111111111111", "positions_angstrom": [[1.927, 1.31, 7.523], [9.978, 8.046, 13.851], [3.949, 4.829, 5.752], [0.362, 1.265, 5.402], [1.901, 1.433, 5.89], [4.692, 8.739, 5.268], [4.303, 0.314, 18.153], [2.369, 4.428, 5.882], [1.91, 1.772, 12.232], [0.579, 6.617, 7.326], [0.606, 9.284, 11.847], [6.369, 8.272, 15.038], [9.398, 4.539, 7.103], [5.057, 4.369, 7.953], [8.849, 8.543, 5.948], [2.846, 0.21, 5.376], [0.667, 6.662, 11.848], [0.757, 1.27, 8.64], [10.086, 7.746, 5.226], [2.122, 8.178, 5.747], [9.775, 0.24, 14.219], [8.867, 4.932, 11.614], [7.41, 8.107, 5.315], [7.438, 3.297, 8.328], [5.302, 2.449, 9.584], [5.612, 6.641, 6.562], [4.653, 7.696, 9.156], [2.497, 8.49, 10.342], [5.364, 5.053, 6.522], [2.538, 5.919, 10.116], [6.147, 2.085, 13.278], [6.166, 9.104, 7.386], [8.04, 3.655, 6.851], [6.952, 6.534, 11.986], [0.18, 5.163, 9.451], [8.802, 8.049, 9.148], [9.86, 1.13, 7.835], [0.757, 7.984, 12.81], [7.601, 1.494, 13.744], [0.694, 2.368, 9.85], [2.357, 2.89, 5.328], [7.9, 9.032, 10.033], [7.746, 5.701, 10.794], [6.804, 4.389, 6.041], [0.693, 2.551, 11.516], [1.598, 4.3, 7.338], [4.374, 6.975, 11.602], [5.981, 8.136, 6.078], [5.779, 8.803, 16.439], [1.528, 5.65, 5.127], [9.204, 1.718, 13.776], [9.491, 1.085, 6.248], [6.053, 3.704, 9.053], [8.904, 10.156, 5.796], [3.611, 9.394, 7.574], [0.962, 7.053, 5.809], [5.686, 1.006, 12.122], [10.384, 8.172, 9.574], [8.245, 6.539, 9.497], [1.162, 10.469, 9.513], [6.416, 4.784, 10.27], [9.336, 9.288, 14.774], [3.523, 7.229, 10.256], [8.875, 8.168, 7.522], [4.966, 9.235, 8.465], [0.256, 5.11, 7.841], [5.32, 8.781, 13.873], [1.082, 5.489, 10.769], [3.306, 9.262, 5.974], [0.991, 9.08, 10.281], [5.109, 10.142, 9.752], [8.444, 2.309, 6.028], [2.617, 6.579, 23.811], [2.557, 0.208, 20.146], [2.613, 1.33, 23.814], [2.495, 9.629, 16.188], [6.114, 9.019, 23.869], [6.307, 5.386, 20.089], [4.362, 1.37, 21.859], [3.874, 8.322, 18.873], [9.615, 5.208, 22.339], [4.365, 2.623, 23.443], [0.866, 7.872, 23.441], [6.14, 3.964, 18.569], [7.864, 7.872, 23.441], [0.899, 2.889, 18.204], [0.698, 6.613, 19.685], [9.609, 0.613, 20.161], [7.864, 1.372, 21.858], [0.865, 2.622, 23.442], [2.625, 4.131, 18.336], [2.615, 9.02, 23.873], [8.954, 7.235, 18.026], [0.866, 4.093, 22.053], [0.861, 1.371, 21.857], [2.615, 3.771, 23.871], [9.614, 6.576, 23.811], [7.862, 6.622, 21.856], [4.306, 5.091, 14.056], [4.339, 1.574, 19.749], [6.113, 6.579, 23.811], [9.615, 3.768, 23.864], [4.43, 2.983, 18.249], [2.617, 10.458, 22.344], [9.664, 9.266, 18.376], [6.114, 1.33, 23.814], [6.115, 5.208, 22.34], [7.843, 10.215, 18.337], [9.584, 5.444, 20.165], [8.079, 6.887, 19.756], [4.57, 6.731, 19.728], [7.864, 9.345, 22.053], [6.115, 10.459, 22.344], [9.615, 9.016, 23.864], [6.115, 3.77, 23.868], [7.69, 1.277, 19.72], [4.363, 6.62, 21.854], [2.645, 2.788, 19.985], [1.119, 8.14, 18.411], [6.494, 4.553, 16.697], [6.438, 6.647, 15.007], [4.364, 4.093, 22.054], [4.364, 7.87, 23.441], [0.74, 0.162, 18.238], [6.019, 0.098, 20.19], [7.865, 2.623, 23.442], [2.575, 9.688, 18.125], [4.761, 5.483, 15.989], [4.365, 9.343, 22.054], [2.596, 5.685, 20.096], [5.126, 5.11, 12.254], [0.988, 1.518, 19.719], [9.616, 10.458, 22.342], [0.869, 9.344, 22.055], [2.615, 5.208, 22.341], [7.864, 4.095, 22.052], [3.962, 3.634, 11.857], [7.977, 2.854, 18.452], [4.464, 5.498, 18.176], [9.611, 8.207, 20.181], [3.056, 4.214, 16.297], [9.615, 1.326, 23.814], [0.864, 6.619, 21.857], [1.022, 5.491, 17.998], [4.911, 2.101, 14.335], [3.563, 8.638, 14.908], [6.095, 2.574, 20.103], [9.54, 2.915, 14.813], [2.018, 7.965, 13.791], [6.319, 7.837, 19.497], [2.988, 3.116, 14.064], [9.873, 9.053, 16.273], [9.944, 5.548, 15.475], [9.82, 2.129, 12.293], [8.349, 5.224, 13.845], [7.762, 8.995, 14.58], [6.253, 9.053, 11.596], [3.838, 1.454, 10.753], [3.484, 7.028, 15.989], [6.52, 3.697, 12.973], [1.084, 4.144, 11.691], [5.819, 9.431, 18.345], [0.968, 7.066, 16.133], [9.638, 3.885, 17.033]]}, "structure_after_r2SCAN": {"cell_angstrom": [10.5, 10.5, 29.0], "elements": "O O O O Si O O Si O O O Si O O Si O O Si O O O O O O O O O O Si O Si O Si O O Si O Si O O O O Si O Si O O Si O O Si Si Si O O Si O O O O O Si Si O Si Si O Si Si Si O O O O O O O O O O Hf Hf Hf Hf Hf O Hf O O Hf Hf O O O O O O O O Hf O O O Hf Hf O Hf O O Hf Hf O Hf O O Hf O O O O O O Hf O O Hf Hf Hf O O Hf Hf Hf O Hf O O O O O O O O O O Sc O O O O Pr O O O Pr O Pr Pr O O O Sc Pr Pr", "tags": "01000010101100001000110010110110011101110110101010101000111111100011011021212121222121112212122222112212122111122221211112211211211122221111122111111111111111111111", "positions_angstrom": [[1.927, 1.31, 7.523], [10.109, 8.042, 13.778], [3.949, 4.829, 5.752], [0.362, 1.265, 5.402], [1.901, 1.433, 5.89], [4.692, 8.739, 5.268], [4.485, 0.249, 17.898], [2.369, 4.428, 5.882], [1.926, 1.75, 12.218], [0.579, 6.617, 7.326], [0.728, 9.258, 11.797], [6.499, 8.221, 14.873], [9.398, 4.539, 7.103], [5.057, 4.369, 7.953], [8.849, 8.543, 5.948], [2.846, 0.21, 5.376], [0.718, 6.633, 11.764], [0.757, 1.27, 8.64], [10.086, 7.746, 5.226], [2.122, 8.178, 5.747], [9.844, 0.242, 14.146], [8.904, 4.882, 11.564], [7.41, 8.107, 5.315], [7.438, 3.297, 8.328], [5.294, 2.398, 9.499], [5.612, 6.641, 6.562], [4.712, 7.675, 9.114], [2.543, 8.446, 10.228], [5.364, 5.053, 6.522], [2.586, 5.865, 10.044], [6.15, 2.002, 13.191], [6.166, 9.104, 7.386], [8.04, 3.655, 6.851], [6.996, 6.505, 11.931], [0.193, 5.129, 9.444], [8.845, 8.033, 9.138], [9.86, 1.13, 7.835], [0.857, 7.935, 12.723], [7.603, 1.354, 13.593], [0.73, 2.364, 9.842], [2.357, 2.89, 5.328], [7.994, 9.043, 10.028], [7.795, 5.669, 10.753], [6.804, 4.389, 6.041], [0.716, 2.536, 11.501], [1.598, 4.3, 7.338], [4.403, 6.943, 11.532], [5.981, 8.136, 6.078], [5.86, 8.739, 16.248], [1.528, 5.65, 5.127], [9.185, 1.674, 13.69], [9.491, 1.085, 6.248], [6.045, 3.668, 9.028], [8.904, 10.156, 5.796], [3.611, 9.394, 7.574], [0.962, 7.053, 5.809], [5.627, 0.934, 12.056], [10.434, 8.145, 9.532], [8.284, 6.522, 9.467], [1.2, 10.472, 9.499], [6.446, 4.754, 10.231], [9.448, 9.271, 14.669], [3.562, 7.185, 10.181], [8.875, 8.168, 7.522], [4.966, 9.235, 8.465], [0.256, 5.11, 7.841], [5.452, 8.699, 13.711], [1.136, 5.446, 10.724], [3.306, 9.262, 5.974], [1.046, 9.053, 10.217], [5.084, 10.122, 9.757], [8.444, 2.309, 6.028], [2.809, 6.498, 23.547], [2.749, 0.139, 19.896], [2.805, 1.249, 23.55], [2.594, 9.521, 15.978], [6.307, 8.938, 23.606], [6.501, 5.299, 19.853], [4.554, 1.288, 21.596], [4.069, 8.261, 18.685], [9.808, 5.127, 22.076], [4.557, 2.542, 23.18], [1.058, 7.79, 23.178], [6.325, 3.881, 18.322], [8.056, 7.791, 23.177], [1.06, 2.842, 17.98], [0.856, 6.534, 19.416], [9.804, 0.488, 19.893], [8.056, 1.291, 21.595], [1.058, 2.54, 23.178], [2.79, 4.069, 18.12], [2.808, 8.939, 23.609], [9.315, 7.038, 17.836], [1.059, 4.012, 21.79], [1.053, 1.29, 21.594], [2.808, 3.69, 23.607], [9.806, 6.495, 23.548], [8.055, 6.54, 21.593], [4.406, 5.087, 13.908], [4.523, 1.5, 19.487], [6.306, 6.497, 23.548], [9.808, 3.686, 23.601], [4.607, 2.92, 18.01], [2.81, 10.377, 22.081], [9.89, 9.254, 18.221], [6.307, 1.248, 23.55], [6.307, 5.127, 22.077], [8.034, 10.146, 18.097], [9.768, 5.327, 19.929], [8.281, 6.783, 19.499], [4.773, 6.661, 19.483], [8.057, 9.264, 21.79], [6.307, 10.377, 22.08], [9.808, 8.935, 23.601], [6.308, 3.689, 23.604], [7.883, 1.208, 19.458], [4.555, 6.538, 21.591], [2.83, 2.707, 19.746], [1.31, 8.099, 18.226], [6.705, 4.491, 16.462], [6.587, 6.599, 14.877], [4.557, 4.012, 21.79], [4.557, 7.789, 23.178], [0.949, 0.114, 17.997], [6.209, 0.021, 19.941], [8.058, 2.542, 23.178], [2.774, 9.608, 17.898], [4.907, 5.445, 15.814], [4.557, 9.262, 21.791], [2.774, 5.601, 19.836], [5.182, 5.061, 12.102], [1.18, 1.46, 19.47], [9.809, 10.377, 22.078], [1.061, 9.263, 21.791], [2.808, 5.126, 22.078], [8.057, 4.013, 21.789], [3.988, 3.599, 11.734], [8.181, 2.803, 18.239], [4.666, 5.417, 17.955], [9.758, 8.134, 19.975], [3.198, 4.164, 16.112], [9.808, 1.245, 23.55], [1.056, 6.538, 21.593], [1.195, 5.427, 17.746], [4.956, 2.049, 14.281], [3.696, 8.543, 14.737], [6.283, 2.489, 19.846], [9.421, 2.879, 14.741], [2.136, 7.828, 13.673], [6.533, 7.727, 19.181], [3.065, 3.138, 13.932], [10.004, 9.012, 16.154], [10.117, 5.486, 15.224], [9.828, 2.11, 12.232], [8.335, 5.096, 13.798], [7.882, 8.968, 14.475], [6.271, 9.013, 11.487], [3.816, 1.416, 10.7], [3.617, 6.96, 15.857], [6.542, 3.599, 12.863], [1.14, 4.121, 11.678], [6.007, 9.372, 18.125], [1.067, 7.06, 15.944], [9.804, 3.932, 16.881]]}, "notes_on_the_results": {"known_limit": "Where our DFT code holds a lanthanide's 4f shell in the core, it uses pslibrary's PAW files with an added f projector. That projector was set by agreement with VASP, so a repeat in VASP isn't wholly independent. "}, "run_times": ["melt and quench of 2 cells with the learned potential PET-MAD, 64 runs (164 atoms): 2,229 to 6,141 s each on 4 vCPUs (AMD EPYC, Intel Xeon).", "r²SCAN relaxation in our DFT code, 128 runs (164 atoms): 141 to 1,591 s each on 16 vCPUs (AMD EPYC, Intel Xeon).", "HSE06 single point in our DFT code, 4 runs (164 atoms): 401 to 1,098 s each on 16 vCPUs (AMD EPYC, Intel Xeon)."]}